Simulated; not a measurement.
{"formula": "MgIn3", "space_group": "P4/mmm", "property": "plasma frequency and Fermi velocity", "method": {"name": "r²SCAN", "program": "The DFT code and BoltzTraP2 26.3.1", "known_error": "In our tests on 28 metals, its plasma frequencies missed the measured ones by 13% in the median and were mostly too high, most of all in the magnets Fe and FeSn, at 1.7 and 2.6 times the measured."}, "notes": ["BoltzTraP2 interpolated the bands from 1245 irreducible k-points. The sums over the Fermi surface are at 300 K, without spin–orbit coupling. The plasma frequency is Drude's, unscreened. All electrons are taken to have one mean free path λ, which isn't calculated. Correlations that make electrons heavier are left out."], "caution": "The crystal's structure or ground state is in some doubt; see the notes after the results.", "structure": {"cell": {"a": 3.319, "c": 8.905}, "sites": [["Mg", "1a", 0, 0, 0], ["In", "1b", 0, 0, 0.5], ["In", "2h", 0.5, 0.5, 0.2345]], "relaxed_in": "r²SCAN", "starting_structure": "a calculated one from the Alexandria database"}, "values": {"plasma_frequency_eV": 8.34, "rms_fermi_velocity_1e5_m_per_s": 12.6, "resistivity_times_mean_free_path_1e-16_ohm_m2": 9.42, "lowest_plasma_frequency_eV": 7.48, "highest_plasma_frequency_eV": 8.73, "resistivity_times_mean_free_path_along_best_axis_1e-16_ohm_m2": 8.84, "resistivity_times_mean_free_path_along_worst_axis_1e-16_ohm_m2": 10.8}, "ground_state": {"method": "r²SCAN", "program": "dft", "energy_above_hull_meV_per_atom": 30, "magnetic_order": "none"}, "notes_on_the_results": {"notes": ["The plasma frequency is 8.73 eV in the ab plane and 7.48 along c, with a root mean square of 8.34. On their own k-mesh, these sums have 0.41 states per eV and atom at the Fermi level.", "The resistivity times λ is 8.84 × 10⁻¹⁶ Ω m² in the ab plane and 10.8 along c, with a harmonic mean of 9.42.", "The remaining notes are on the crystal's structure and ground state.", "Another structure of this formula, one from the Materials Project in space group Pm-3m, lies 15 meV per atom below the crystal."]}, "run_times": {"this_property": ["r²SCAN single point with band energies, 6 runs (4 atoms, 432 k-points): from 8 s (bands at 84 k-points) to 13 s (bands at 320 k-points) on 4 vCPUs (AMD EPYC), summing to 64 s.", "r²SCAN single point with band energies (4 atoms, 432 k-points, bands at 1,245 k-points): 10 s on 16 vCPUs (AMD EPYC).", "BoltzTraP2, band interpolation and Boltzmann transport, 4 runs (4 atoms): from 9 s (4 bands, 84 irreducible k-points) to 19 s (6 bands, 1,245 irreducible k-points) on 4 vCPUs (AMD EPYC), summing to 54 s.", "Together these used 11 vCPU-minutes."]}}